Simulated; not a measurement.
{"formula": "Ba2Pt4Ga3Sn", "space_group": "P-4m2", "property": "orbital make-up of the electronic states", "method": {"name": "r²SCAN, with Löwdin's projections of the states", "program": "our DFT code", "known_error": "In our tests on 61 crystals, our DFT code and VASP agreed within 0.05 eV on a centre and 1 point on a share nine times in ten, but another choice of orbitals often changes a share by 10 to 60% of itself, and typically moves a centre by 0.1 eV, or by 0.3 for an early metal's d and 0.7 for a metal's p."}, "notes": ["Our DFT code projects the states on free atoms' orbitals, made orthogonal by Löwdin's method, and our own script averages over energy, so counts and shares are approximate.", "A shell's centre is the mean energy of the middle 80% of its filled states, over all its element's atoms, and its marks are the means around their 10% and 90% points. Its count includes its share of the bonds, so a formally empty shell has one too.", "Energies are from the Fermi level, and states are counted down to −12 eV, or −17 for Ba 5p, Ga 4s, Ga 4p, Sn 5s and Sn 5p. A shell may have gaps between its marks, so its centre is a mean and needn't be a level. Weight in a distant band can pull a mark far out, and the centre too.", "Densities of states are of both spins, and are converged to about 5%, except beside narrow peaks and in dips. Those at the Fermi level are averaged over about 0.1 eV, so beside a steep edge they take in its tail.", "The rest of the states lies in shells that aren't named, such as most elements' outer s, or in no orbital, as between the atoms. Most metals' empty p shells aren't projected on, so their neighbours' counts and shares take in part of that weight.", "The empty d shell of Ba is projected on for the shares, and not for the counts.", "The d shell of Ba is wide enough to take in part of the neighbours' states, so its weight at the Fermi level can be too high.", "These states are calculated without spin–orbit coupling, which would split Ba 5p, Pt 5d and Sn 5p."], "values": {"filled_shells": {"Ba 5p": {"electrons_per_atom": 5.9, "centre_eV": -13.25, "lower_mark_eV": -13.4, "upper_mark_eV": -11.8}, "Pt 5d": {"electrons_per_atom": 9.1, "centre_eV": -3.24, "lower_mark_eV": -4.7, "upper_mark_eV": -1.9}, "Ga 4s": {"electrons_per_atom": 1.4, "centre_eV": -6.4, "lower_mark_eV": -8.4, "upper_mark_eV": -1.3}, "Ga 4p": {"electrons_per_atom": 2.2, "centre_eV": -3.2, "lower_mark_eV": -7.5, "upper_mark_eV": -0.4}, "Sn 5s": {"electrons_per_atom": 1.5, "centre_eV": -7.47, "lower_mark_eV": -9.5, "upper_mark_eV": -1.7}, "Sn 5p": {"electrons_per_atom": 2.8, "centre_eV": -3.27, "lower_mark_eV": -7.3, "upper_mark_eV": -0.3}}, "states_at_the_fermi_level_per_eV_per_atom": 0.51, "mean_states_per_eV_per_atom_in_ranges_from_the_fermi_level": {"−1.5 to 0 eV": 0.43, "−0.3 to 0 eV": 0.52, "0 to 0.3 eV": 0.42, "0 to 1.5 eV": 0.44}, "shares_at_the_fermi_level_percent": {"Ga 4p": 27, "Pt 5d": 25, "Ba 5d": 19, "Sn 5p": 14, "Ga 4s": 5, "Sn 5s": 1, "the rest": 10}, "states_at_the_fermi_level_per_eV_per_atom_of_its_element": {"Ba 5d": 0.47, "Pt 5d": 0.32, "Ga 4s": 0.085, "Ga 4p": 0.46, "Sn 5s": 0.033, "Sn 5p": 0.73}}, "structure": {"cell": {"a": 4.582, "c": 10.373}, "sites": [["Ba", "2g", 0, 0.5, 0.2397], ["Pt", "1a", 0, 0, 0], ["Pt", "1b", 0.5, 0.5, 0], ["Pt", "2g", 0, 0.5, 0.6337], ["Ga", "1c", 0.5, 0.5, 0.5], ["Ga", "2g", 0, 0.5, 0.8851], ["Sn", "1d", 0, 0, 0.5]], "relaxed_in": "r²SCAN", "starting_structure": "a calculated one from the Alexandria database"}, "ground_state": {"method": "r²SCAN", "program": "our DFT code", "energy_above_hull_meV_per_atom": 48, "magnetic_order": "none"}, "notes_on_the_results": {"notes": ["Within 1.5 eV of the Fermi level the density of states, per eV and atom and averaged over about 0.1 eV, is highest (0.55) at −0.30 eV. Within 1.5 eV of the Fermi level it is lowest (0.29) at the lower end of that range."]}, "run_times": {"this_property": ["Our DFT code, r²SCAN single point with density of states, 2 runs (10 atoms, 256 k-points, 1,372-point k-mesh for the density of states): 37 to 38 s each on 16 vCPUs (AMD EPYC).", "Of these, the runs added for the analysis of the shells (methods run: r²SCAN) used 9.9 vCPU-minutes.", "Of these, the runs added for the analysis of the Fermi level (methods run: r²SCAN) used 10 vCPU-minutes.", "A calculation may also rest on runs that weren't added for it."]}}